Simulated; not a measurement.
{"material": "amorphous Si₆₅B₃₅ oxynitride with 21% N", "nominal_atomic_percent": {"B": 13.2, "N": 13.08, "O": 49.21, "Si": 24.51}, "how_its_cells_were_made": "The learned potential PET-MAD-S 1.6 cooled 6 melts of about 99 atoms (starting temperature 3800 to 4400 K) at 100 to 120 K/ps, with its pressure corrected to DFT's, to 45% of their starting temperature, and then to 300 K in a few ps. VASP, in r²SCAN+rVV10 without spin, then relaxed each glass's atoms and volume at 0 K. Springs kept the hot anions from pairing. So fast a quench leaves more disorder than a real glass has, and the composition may really crystallise or unmix.", "caution": "Some of these results are doubtful; see the notes after them.", "cells": 6, "density": {"method": "The volume that VASP's r²SCAN+rVV10 gave after the learned potential's quench.", "known_error": "It was 4% from the measured density (root mean square) in 45 oxide glasses and dense films.", "caution": "Some of these results are doubtful; see the notes after them.", "g_per_cm3": 2.25, "notes_on_the_results": {"caution": ["In cell 5, 11% of the volume lies over 2.2 Å from any atom, where another cell of this glass has 1%. Such holes can put the density, the conductivity and the dielectric constants far under a dense film's."]}}, "thermal_conductivity": {"method": "Calculated by the harmonic theory of Allen and Feldman, in r²SCAN+rVV10 without spin, by our plane-wave PAW DFT code. That relaxed each cell's atoms again at its volume, to 0.003 eV/Å, and found its force constants by perturbation theory, at 500 eV and Γ. They were interpolated to 4×4×4 wavevectors, with the long-ranged forces of the Born charges. A mode's diffusivity sums its couplings to the others by the heat flux, and we gave that sum's delta function a Gaussian's standard deviation of 1.7 to 1.8 meV, which is four spacings of the lower half of the modes. The modes have Bose–Einstein statistics, and the structure is frozen at every temperature. Anharmonicity, the long free paths of sound waves, any electrons' heat and a film's interfaces are left out.", "known_error": "It usually reads low, and it failed its check on films. For about 55 bulk oxide glasses at room temperature, it gave a median 0.8 of the measured value, and 0.65 to 1.1 for eight in ten. About a quarter of those were measured as diffusivities, which we multiplied by our own heat capacities. For 19 oxide and nitride films the median was 0.8 too, but that range was 0.5 to 1.6, and it predicted the changes between one laboratory's films no better than assuming none. In–Zn and In–Ga–Zn oxides read 0.45 to 0.75, and no oxide of Hf or Zr could be checked. Other temperatures are nearly unchecked, and the cold values can be much lower still, as Si₃N₄'s was at 100 K.", "numerical_tests": "In tests on three to fourteen oxide cells each, other k-points, a higher cutoff or HSE06 moved the value at 300 K by under 2%. Twice the atoms moved Al₂O₃'s by 2%, and SiO₂'s by −1 ± 8%. VASP's force constants, with our own sum, agreed within 3% in two cells.", "at_300_k_w_per_m_k": 0.83, "its_standard_error_over_the_cells": 0.03, "by_cell_at_300_k_w_per_m_k": {"1": 0.79, "2": 0.814, "3": 0.926, "4": 0.825, "5": 0.715, "6": 0.911}, "thermal_diffusivity_at_300_k_mm2_per_s": 0.482, "by_temperature_w_per_m_k": {"100 K": 0.382, "150 K": 0.546, "200 K": 0.667, "250 K": 0.759, "300 K": 0.83, "400 K": 0.931, "500 K": 0.997, "600 K": 1.04}}, "minimum_thermal_conductivity": {"method": "Cahill and Pohl's formula, for comparison, with the speeds of sound from Voigt's averages of VASP's r²SCAN+rVV10 elastic constants. For those a learned potential proposed how the ions follow a strain.", "known_error": "For about 75 oxides and nitrides, the value at 300 K was a median 1.0 times the measured one, and 0.7 to 1.6 for eight in ten. Such cells' Young's moduli average about a fifth under the measured ones, so the speeds are probably a tenth low.", "longitudinal_and_transverse_speeds_km_per_s": [6.09, 3.56], "at_300_k_w_per_m_k": 1.1, "at_high_temperature_w_per_m_k": 1.3}, "thermodynamics": {"method": "Our harmonic sums over the same r²SCAN+rVV10 modes of our DFT code, at constant volume.", "known_error": "They weren't checked against measurements. They leave out anharmonicity, expansion, the glass transition and the configurational entropy.", "heat_capacity_j_per_g_k": {"100 K": 0.258, "150 K": 0.411, "200 K": 0.546, "250 K": 0.664, "300 K": 0.765, "400 K": 0.925, "500 K": 1.04, "600 K": 1.12}, "vibrational_entropy_at_300_k_j_per_k_and_mole_of_atoms": 12.7, "zero_point_energy_mev_per_atom": 115.0}, "vibrations": {"method": "Our sums over the same harmonic r²SCAN+rVV10 modes and Allen–Feldman diffusivities of our DFT code, with the cells pooled. A participation ratio is 1 where all atoms share a mode's energy equally.", "known_error": "They weren't checked against measurements. In four cells of various glasses, VASP's wavenumbers agreed within about 5 cm⁻¹ (root mean square). So small a cell describes the lowest band poorly, and overstates a localised mode's participation ratio.", "columns": ["per cent of the modes", "their mean diffusivity in mm²/s", "per cent of the conductivity at 300 K", "their mean participation ratio at Γ", "per cent of the infrared intensity at Γ, by the Born charges of every cell"], "by_wavenumber_per_cm": {"0 to 100": [5.2, 0.839, 16.1, 0.39, 0.0], "100 to 200": [10.3, 0.67, 24.8, 0.44, 0.1], "200 to 300": [10.5, 0.561, 19.7, 0.44, 0.6], "300 to 400": [11.3, 0.474, 15.9, 0.45, 2.7], "400 to 500": [10.3, 0.349, 9.4, 0.41, 5.4], "500 to 600": [6.5, 0.296, 4.2, 0.38, 3.2], "600 to 700": [7.2, 0.284, 3.6, 0.27, 3.1], "700 to 800": [6.6, 0.296, 2.8, 0.31, 4.3], "800 to 900": [6.3, 0.17, 1.2, 0.24, 8.7], "900 to 1000": [5.1, 0.135, 0.6, 0.16, 11.8], "1000 to 1100": [6.1, 0.188, 0.7, 0.18, 18.0], "1100 to 1200": [5.7, 0.221, 0.6, 0.16, 13.3], "1200 to 1300": [2.7, 0.155, 0.1, 0.1, 9.4], "1300 to 1400": [3.0, 0.249, 0.2, 0.1, 9.4], "1400 to 1500": [2.2, 0.207, 0.1, 0.08, 6.4], "1500 to 1600": [0.5, 0.109, 0.0, 0.05, 0.9], "1600 to 1700": [0.1, 0.004, 0.0, 0.03, 0.1], "1800 to 1900": [0.1, 0.012, 0.0, 0.02, 0.2], "1900 to 2000": [0.2, 0.046, 0.0, 0.02, 1.3], "2000 to 2100": [0.2, 0.031, 0.0, 0.02, 1.1]}}, "dielectric_response": {"method": "Perturbation theory in r²SCAN+rVV10 by our DFT code, on a shifted 2×2×2 mesh, with the ions' part from the harmonic modes at Γ. One soft mode can dominate that part in a cell, so these are medians over every cell.", "known_error": "These weren't themselves checked against measurements. In 356 oxide cells both constants were a median 2% above those of a method in VASP, whose static constant erred by about 25% against measured oxides. That one was 1.6 to 1.8 times too high for five of nine films with much La or Zr, and only 0.4 to 0.6 of the four highest measured constants, those of Nb₂O₅, SrTa₂O₆, LaLuO₃ and a bismuth borate.", "electronic_dielectric_constant": 2.46, "static_dielectric_constant": 4.32, "mean_born_charges_e": {"B": 2.14, "N": -1.92, "O": -1.67, "Si": 3.22}}, "notes_on_the_results": {"caution": ["In these cells, as last relaxed in r²SCAN+rVV10 by our DFT code, boron has only two neighbours within 2 Å at 8 of 78 sites. The learned potential's fast quench often leaves such atoms, which a real glass needn't have. In r²SCAN+rVV10, cells with them typically have a harmonic mode at 1,800 to 2,100 cm⁻¹, which cells without them lack."]}, "run_times": ["r²SCAN+rVV10 relaxation, perturbation theory with a field and Allen–Feldman sums in our DFT code, 6 runs (98 to 101 atoms): 308 to 451 s each on 16 vCPUs (AMD EPYC)."]}